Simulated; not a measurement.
{"formula": "BaSrAuSb", "space_group": "F-43m", "property": "Seebeck coefficient against doping and temperature", "of": {"carriers": "electrons"}, "method": {"name": "Boltzmann equation at a constant relaxation time, on r²SCAN's bands with spin–orbit coupling and without rVV10", "program": "The DFT code and BoltzTraP2 26.3.1", "known_error": "In our tests on 18 doped crystals with gaps under 1 eV in r²SCAN, it missed 76 measured coefficients by 24 μV/K in the median, and nine in ten by under 100."}, "notes": ["BoltzTraP2 interpolated the bands from 344 k-points that symmetry leaves distinct, and misses further points near the edges by about 1 meV.", "Each mass is that of one parabolic band with as many electrons and the same conductivity or Seebeck coefficient. Those are of the electrons alone, and count the undoped crystal's own among them.", "While one sign of carrier conducts, the coefficient depends on how the relaxation time changes with energy, and not on its length. The second set of values has scattering in proportion to the density of states, which in doped crystals missed measurements by more, nearly always falling short, and sometimes had the wrong sign.", "Doping only moves the Fermi level in the static crystal's bands, which is crude at 10²¹ per cm³. Phonon drag and polarons are left out, and whether the crystal can be so doped or so heated isn't calculated.", "The remaining notes are on the crystal's structure and ground state.", "Without spin–orbit coupling, a narrow gap in r²SCAN+rVV10 of a compound of Sb, Te, Hg or Tl can be too wide as well as too narrow."], "caution": "Some of these results are doubtful; see the notes after them.", "structure": {"cell": {"a": 8.028}, "sites": [["Ba", "4a", 0, 0, 0], ["Sr", "4b", 0.5, 0.5, 0.5], ["Au", "4c", 0.25, 0.25, 0.25], ["Sb", "4d", 0.75, 0.75, 0.75]], "relaxed_in": "r²SCAN+rVV10", "starting_structure": "a calculated one from the Alexandria database"}, "values": {"net_doping_per_cm3": [1e+18, 1e+19, 1e+20, 1e+21], "seebeck_coefficient_microvolt_per_K": {"300 K": [-499, -304, -132, -52], "600 K": [-606, -412, -227, -96], "900 K": [-237, -462, -292, -130]}, "seebeck_coefficient_with_scattering_by_density_of_states_microvolt_per_K": {"300 K": [-440, -247, -79, 21], "600 K": [-528, -333, -145, -9], "900 K": [-258, -380, -202, -46]}, "conductivity_over_relaxation_time_1e18_per_ohm_m_s": {"300 K": [0.15, 1.5, 14, 91], "600 K": [0.13, 1.2, 12, 79], "900 K": [0.27, 0.99, 9.2, 69]}, "undoped_seebeck_coefficient_microvolt_per_K": {"600 K": -140, "900 K": -56}, "undoped_seebeck_coefficient_with_scattering_by_density_of_states_microvolt_per_K": {"600 K": -251, "900 K": -119}, "undoped_conductivity_over_relaxation_time_1e18_per_ohm_m_s": {"600 K": 0.01, "900 K": 0.25}, "undoped_carriers_of_each_sign_per_cm3": {"600 K": 4.8e+16, "900 K": 1.4e+18}, "fermi_level_above_the_conduction_band_bottom_eV": {"300 K": [-0.09, -0.02, 0.06, 0.23], "600 K": [-0.23, -0.11, 0.02, 0.2], "900 K": [-0.37, -0.24, -0.06, 0.17]}, "conductivity_mass_in_electron_masses": {"300 K": [0.19, 0.19, 0.2, 0.31], "600 K": [0.23, 0.23, 0.24, 0.36], "900 K": [0.29, 0.29, 0.31, 0.41]}, "seebeck_mass_in_electron_masses": {"300 K": [1.0, 1.0, 1.1, 1.8], "600 K": [1.2, 1.2, 1.3, 1.7], "900 K": [1.4, 1.4, 1.5, 1.7]}, "highest_power_factor_over_relaxation_time_1e10_W_per_m_K2_s": {"300 K": 25, "600 K": 78, "900 K": 120}, "doping_at_that_power_factor_per_cm3": {"300 K": 1e+21, "600 K": 5e+20, "900 K": 7e+20}, "seebeck_coefficient_at_that_power_factor_microvolt_per_K": {"300 K": -52, "600 K": -126, "900 K": -156}, "with_a_coefficient_of_at_least_100_microvolt_per_K": {"highest_power_factor_over_relaxation_time_1e10_W_per_m_K2_s": {"300 K": 25}, "doping_at_that_power_factor_per_cm3": {"300 K": 1e+20}, "seebeck_coefficient_at_that_power_factor_microvolt_per_K": {"300 K": -114}}, "gap_of_these_bands_eV": 0.8}, "ground_state": {"method": "r²SCAN+rVV10", "program": "dft", "energy_above_hull_meV_per_atom": 29, "magnetic_order": "none"}, "notes_on_the_results": {"notes": ["The undoped crystal's own electrons and holes change the coefficient by 10 μV/K or more up to 10¹⁹ per cm³ at 900 K, and the second set's often at heavier doping and lower temperature too. Those values hang on the gap, and on giving electrons and holes the same relaxation time. r²SCAN usually makes a gap too narrow. HSE06 gives these bands a gap of 0.85 eV.", "The bands have a gap of 0.80 eV, against a gap of 0.86 eV without spin–orbit coupling.", "Within 0.3 eV of their bottom, the conduction bands have minima at a point near k = (0.42, 0, 0) (6 valleys) and at L (4 valleys, 0.13 eV higher). Here k is in the reciprocal axes of the conventional cell. Valleys with a barrier of under 15 meV between them count as one.", "The undoped values hang on the gap, and the coefficient above all on the assumption that electrons and holes have the same relaxation time. At 600 K they hold only for a perfect crystal, since a real one's defects can outnumber so few carriers. At 300 K the gap is too wide for the sums to give them.", "The highest power factor is sought among the dopings of 10¹⁷ to 10²¹ per cm³ that give the coefficient the carriers' own sign, and leave the Fermi level within 0.5 eV of the gap. At 300 K it is still rising at one of those limits. At 300 K its coefficient is under 100 μV/K in size, so the carriers' own conduction of heat would leave a poor thermoelectric."]}, "run_times": {"this_property": ["r²SCAN single point, 2 runs (4 atoms): 5 s (4×4×4 k-mesh) and 6 s (7×7×7 k-mesh) on 4 vCPUs (AMD EPYC).", "r²SCAN single point with band energies, 5 runs (4 atoms, 4×4×4 k-mesh): from 6 s (bands at 6 k-points) to 11 s (bands at 44 k-points) on 4 vCPUs (AMD EPYC), summing to 43 s.", "r²SCAN+SOC single point with band energies (4 atoms, 4×4×4 k-mesh, bands at 20 k-points): 14 s on 4 vCPUs (AMD EPYC).", "r²SCAN+SOC single point with band energies, 3 runs (4 atoms, 4×4×4 k-mesh): from 10 s (bands at 76 k-points) to 16 s (bands at 142 k-points) on 16 vCPUs (AMD EPYC), summing to 42 s.", "BoltzTraP2, band interpolation and Boltzmann transport (4 atoms, 12 bands, 344 irreducible k-points): 14 s on 4 vCPUs (AMD EPYC).", "BoltzTraP2, band interpolation and search for valleys (4 atoms, 12 bands, 344 irreducible k-points): 13 s on 4 vCPUs (AMD EPYC).", "Together these used 18 vCPU-minutes."]}}